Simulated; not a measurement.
{"formula": "Li3Ca2YbPb3", "space_group": "P-6m2", "property": "plasma frequency and Fermi velocity", "method": {"name": "r²SCAN", "program": "The DFT code and BoltzTraP2 26.3.1", "known_error": "In our tests on 28 metals, its plasma frequencies missed the measured ones by 13% in the median and were mostly too high, most of all in the magnets Fe and FeSn, at 1.7 and 2.6 times the measured."}, "notes": ["BoltzTraP2 interpolated the bands from 220 irreducible k-points. The sums over the Fermi surface are at 300 K, without spin–orbit coupling, averaged over magnetic domains. The plasma frequency is Drude's, unscreened. All electrons are taken to have one mean free path λ, which isn't calculated. Correlations that make electrons heavier are left out.", "These are the figures of the magnetic order that is given, and can change much with that order.", "The remaining notes are on the crystal's structure and ground state.", "r²SCAN binds trivalent Yb too weakly, by about 0.6 eV for each Yb atom beyond its usual error, and divalent YbCl₂ by 0.4, in our tests against measurement. It also puts Yb's filled 4f levels too high, which narrows the gap of a compound of divalent Yb or closes it."], "caution": "The crystal's structure or ground state is in some doubt; see the notes after the results.", "values": {"plasma_frequency_eV": 1.64, "rms_fermi_velocity_1e5_m_per_s": 1.93, "resistivity_times_mean_free_path_1e-16_ohm_m2": 47.8, "lowest_plasma_frequency_eV": 1.07, "highest_plasma_frequency_eV": 1.86, "resistivity_times_mean_free_path_along_best_axis_1e-16_ohm_m2": 37.3, "resistivity_times_mean_free_path_along_worst_axis_1e-16_ohm_m2": 111}, "structure": {"cell": {"a": 4.904, "c": 11.012}, "sites": [["Li", "1a", 0, 0, 0], ["Li", "2h", "1/3", "2/3", 0.3052], ["Ca", "2i", "2/3", "1/3", 0.1657], ["Yb", "1f", "2/3", "1/3", 0.5], ["Pb", "1c", "1/3", "2/3", 0], ["Pb", "2g", 0, 0, 0.351]], "relaxed_in": "r²SCAN", "starting_structure": "a calculated one from the Open Quantum Materials Database"}, "ground_state": {"method": "r²SCAN", "program": "dft", "energy_above_hull_meV_per_atom": 0, "magnetic_order": "antiferromagnetic"}, "notes_on_the_results": {"notes": ["The plasma frequency is 1.86 eV in the ab plane and 1.07 along c, with a root mean square of 1.64. On their own k-mesh, these sums have 0.70 states per eV and atom at the Fermi level.", "The resistivity times λ is 37.3 × 10⁻¹⁶ Ω m² in the ab plane and 111 along c, with a harmonic mean of 47.8.", "The remaining notes are on the crystal's structure and ground state.", "DFT often gives a metal weak moments that the real one lacks, so this one's may not be real.", "Spin–orbit coupling takes the ground state's density of states at the Fermi level from 0.58 to 0.76 per eV per atom. So large a change may come from a sharp peak, and is then unreliable.", "Spin–orbit coupling takes the ground state's largest spin moment from 0.29 to 0.20 μB."]}, "run_times": {"this_property": ["r²SCAN single point with band energies, 5 runs (18 atoms, 250 k-points, spin-polarised): from 96 s (bands at 220 k-points) to 4.4 min (bands at 320 k-points) on 16 vCPUs (Intel Xeon), summing to 14 min.", "BoltzTraP2, band interpolation and Boltzmann transport, 3 runs (18 atoms, 20 bands): from 3 s (40 irreducible k-points) to 4 s (96 irreducible k-points) on 4 vCPUs (AMD EPYC), summing to 10 s.", "Together these used 3.7 vCPU-hours."]}}